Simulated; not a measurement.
{"formula": "EuCu2Sn2", "space_group": "C2/m", "property": "magnetic ordering temperature, exchange couplings and magnons", "method": {"name": "r²SCAN+U (U = 5.4 eV on Eu) linear response, with a classical Monte Carlo", "program": "The DFT code and UppASD 6.0.2"}, "notes": ["These values belong to the calculated collinear order, which may well not be the real one, and another order would have others.", "The spins are turned slightly, with all the electrons free to relax, and the energy is mapped on E = −Σ J e·e over pairs of unit vectors, so a positive J favours parallel spins.", "The model leaves out anisotropy, which can hold a collinear order against a small gain.", "The Curie–Weiss temperature is much rougher than an ordering temperature, and can have the wrong sign where couplings compete.", "A coupling's neighbours are the number of such pairs that an atom of its first site has, on average.", "The values leave out spin–orbit coupling.", "The remaining notes are on the crystal's structure and ground state.", "r²SCAN puts Eu's filled 4f levels too high, which narrows the gap of a compound of divalent Eu or closes it, and its volume can be 5% too small.", "r²SCAN can choose the wrong magnetic order in a metal."], "caution": "Some of these results are doubtful; see the notes after them.", "values": {"neel_temperature_K": null, "mean_field_temperature_K": null, "curie_weiss_temperature_K": -8.6, "model_keeps_the_order": false, "magnon_bandwidth_meV": null, "mean_spins_with_what_they_induce_μB": {"Eu": 7.14}, "chief_couplings": [{"pair": "Eu–Eu", "distance_Å": 4.3, "neighbours": 2, "spins": "parallel", "J_meV": -0.44}, {"pair": "Eu–Eu", "distance_Å": 4.76, "neighbours": 2, "spins": "opposed", "J_meV": -0.55}, {"pair": "Eu–Eu", "distance_Å": 5.97, "neighbours": 4, "spins": "parallel", "J_meV": 0.21}, {"pair": "Eu–Eu", "distance_Å": 6.39, "neighbours": 4, "spins": "opposed", "J_meV": -0.06}, {"pair": "Eu–Eu", "distance_Å": 8.52, "neighbours": 4, "spins": "parallel", "J_meV": 0.11}, {"pair": "Eu–Eu", "distance_Å": 8.82, "neighbours": 4, "spins": "opposed", "J_meV": -0.33}, {"pair": "Eu–Eu", "distance_Å": 10.62, "neighbours": 4, "spins": "opposed", "J_meV": 0.16}]}, "structure": {"cell": {"a": 11.139, "b": 4.3, "c": 4.76, "beta": 109.25}, "sites": [["Eu", "2a", 0, 0, 0], ["Cu", "4i", 0.2567, 0, 0.8559], ["Sn", "4i", 0.3587, 0, 0.4302]], "relaxed_in": "r²SCAN", "starting_structure": "a calculated one from the Materials Project"}, "ground_state": {"method": "r²SCAN", "program": "dft", "energy_above_hull_meV_per_atom": 0, "magnetic_order": "antiferromagnetic"}, "notes_on_the_results": {"notes": ["Europium's couplings are weak, so they can be sensitive to the PAW data, to the U, and to the orbitals on which that acts, which here are orthogonalised pseudo-atomic ones.", "In this calculation it is a metal.", "All of one atom's couplings add up to: Eu +1.52 meV. In such a sum each counts as positive where it favours this order. The model fades them out between 12 and 24 Å, and each sum is of the faded ones, though the chief couplings are given whole. Couplings that aren't listed change these sums markedly. In the model, parallel spins lie 1.9 meV per spin above this order, with the structure held.", "Cooled in UppASD, the model ends in a spiral or canted state, 0.86 meV per spin below this order. That gain is 53.1% of the cooled state's energy. In that state the Eu–Eu pairs at 4.30 Å that are parallel in this order have a mean cosine of −0.65, and the Eu–Eu pairs at 10.62 Å that are opposed in this order have a mean cosine of +0.78.", "In a classical Monte Carlo (UppASD) the cooled state orders at 8.8 K, against 12 K in mean field. Since that state isn't the collinear order that was calculated, neither of its temperatures is given as a value. Couplings from small turns may not hold so far from the calculated order, so they suggest only that turning some spins would lower it.", "The response is on a k-mesh of 480 points, with a smearing of 0.1 eV.", "A metal's distant couplings converge slowly. In our test on 142 metals of up to 16 atoms, by the force theorem, a k-mesh 1.5 times as fine, with the couplings faded out by 36 Å, changed the mean-field temperature by a median 1%. It changed those stiffnesses and magnon speeds that we would give as values by a median 3%, and one in ten by over 14%, and it reversed the order's stability against small turns in 9 of the metals.", "The remaining notes are on the crystal's structure and ground state.", "Learned potentials relaxed some other structures of this formula and put them higher, and DFT didn't calculate them, so one may still be lower.", "Spin–orbit coupling takes the ground state's density of states at the Fermi level from 0.60 to 0.81 per eV per atom. So large a change may come from a sharp peak, and is then unreliable."]}, "run_times": {"this_property": ["r²SCAN+U single point (10 atoms, 80 k-points, spin-polarised, light settings): 18 s on 4 vCPUs (AMD EPYC).", "r²SCAN+U single point with exchange couplings (10 atoms, 480 k-points, spin-polarised): 44 min on 16 vCPUs (Intel Xeon).", "UppASD, classical Heisenberg Monte Carlo temperature scan with the model's ground state (2 spins and 530 couplings per cell, supercells of some thousands of spins): 5.5 min on 2 vCPUs (AMD EPYC).", "Together these used 12 vCPU-hours."]}}